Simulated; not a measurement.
{"formula": "Mg8Ga3Ge2", "space_group": "Cmmm", "property": "Bader charges", "method": {"name": "r²SCAN, with Bader's analysis of the density", "program": "our DFT code", "known_error": "In our tests on over 100 crystals, our DFT code's and VASP's mean charges of an element differed by 0.01 e in the median, and by about 0.3 e at most, in perchlorates, where our DFT code's match a calculation with all the electrons."}, "notes": ["Sites are numbered by element in the order of the structure's list, and are given only where an element's atoms differ by 0.05 e or more.", "A Bader charge is not an oxidation state: in a salt it's usually smaller, and in an alloy it also counts how the atoms share the space.", "Our own script averages the atoms' charges, and gives any maximum of the density on a bond between two like atoms of a non-metal or metalloid to those atoms.", "Electrons between the atoms, as in an electride, count as an atom's unless the density has a maximum there."], "values": {"mean_charges_e": {"Mg": 1.52, "Ga": -2.09, "Ge": -2.93}, "charges_of_unlike_sites_e": {"Ga1": -1.06, "Ga2": -2.61}, "mean_basin_volumes_Å3": {"Mg": 7.6, "Ga": 38.6, "Ge": 47.8}}, "structure": {"cell": {"a": 9.098, "b": 13.277, "c": 4.503}, "sites": [["Mg", "4i", 0, 0.1214, 0], ["Mg", "4i", 0, 0.365, 0], ["Mg", "8q", 0.2466, 0.1289, 0.5], ["Ga", "2c", 0.5, 0, 0.5], ["Ga", "4g", 0.2533, 0, 0], ["Ge", "4j", 0, 0.2465, 0.5]], "relaxed_in": "r²SCAN", "starting_structure": "a calculated one from the Alexandria database"}, "ground_state": {"method": "r²SCAN", "program": "our DFT code", "energy_above_hull_meV_per_atom": 67, "magnetic_order": "none"}, "run_times": {"this_property": ["Our DFT code, r²SCAN single point with Bader charges (13 atoms, 324 k-points): 16 s on 16 vCPUs (AMD EPYC)."]}}